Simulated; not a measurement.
{"formula": "Ba2SrO3", "space_group": "Immm", "property": "surface energy and band edges", "of": {"face": "(0 0 1)", "termination": "half a plane of SrO, with O at 1.78 Å beneath it as cut"}, "method": {"name": "r²SCAN on a slab, with HSE06 for the band edges that are marked so", "program": "dft", "known_error": "In our tests on ten faces, ionisation energies were on average 0.4 eV off in HSE06 and 0.8 in r²SCAN, and up to 1.1 and 1.7 too low (MgO), and seven faces' affinities 0.3 and 0.4 eV off on average, and up to 0.9 and 1.2; the surface energy is untested."}, "notes": ["The cut leaves half of one plane on each side, and a face that ends in a whole plane can have very different values.", "The cut breaks 9.7 Ba–O (2.70 Å) and 9.7 Sr–O (2.61 Å) bonds per nm², for the two new faces together.", "The slab is bare and stoichiometric. A learned potential (PET-OMat) chose its cut and starting positions, from which r²SCAN relaxed it, with its middle held. A reconstruction may have been missed.", "The remaining notes are on the crystal's structure and ground state.", "The gap in r²SCAN is typically 20 to 30% too narrow, by our tests."], "structure": {"cell": {"a": 3.813, "b": 5.417, "c": 11.556}, "sites": [["Ba", "4i", 0, 0, 0.3346], ["Sr", "2a", 0, 0, 0], ["O", "2d", 0.5, 0, 0.5], ["O", "4j", 0.5, 0, 0.154]], "relaxed_in": "r²SCAN", "starting_structure": "a calculated one from the Alexandria database", "slab": {"atoms": 48, "thickness_A": 23.1, "surface_cell": {"a": 5.42, "b": 7.63, "gamma": 90.0}}}, "values": {"surface_energy_J_per_m2": 0.82, "ionisation_energy_eV": 3.48, "electron_affinity_eV": 0.9, "ionisation_energy_hse06_eV": 4.1, "electron_affinity_hse06_eV": 0.56, "gap_at_face_eV": 2.58, "tensile_surface_stress_averaged_over_directions_N_per_m": 0.4, "outer_atoms_move_out_from_slab_middle_A": {"Sr": -0.28, "O": -0.32}}, "ground_state": {"method": "r²SCAN", "program": "dft", "energy_above_hull_meV_per_atom": 21, "magnetic_order": "none"}, "notes_on_the_results": {"notes": ["Another cut of this face gives 0.79 J/m²."]}, "run_times": {"this_property": ["The learned potential PET-OMat, first guess at the structure, which DFT may not use (6 atoms): 8 s on 4 vCPUs (AMD EPYC).", "The learned potential PET-OMat, screening and relaxations of candidate slabs, 3 runs (at most 128 atoms): from 41 s (1 face) to 3.2 min (14 faces) on 16 vCPUs, summing to 4.6 min.", "r²SCAN relaxation in a fixed cell, 7 runs (cell with vacuum): from 14 s (24 atoms, 15 k-points, 5 steps) to 27 s (42 atoms, 9 k-points, 4 steps) on 16 vCPUs, summing to 2.1 min.", "r²SCAN relaxation in a fixed cell (18 atoms, 15 k-points, cell with vacuum, 5 steps): 21 s on 4 vCPUs (AMD EPYC).", "r²SCAN single point, 5 runs (cell with vacuum): from 17 s (30 atoms, 16 k-points) to 25 s (48 atoms, 12 k-points) on 16 vCPUs (AMD EPYC), summing to 1.7 min.", "r²SCAN single point, 11 runs: from 6 s (6 atoms, 144 k-points) to 29 s (24 atoms, 16 k-points, cell with vacuum) on 4 vCPUs (AMD EPYC), summing to 2.9 min.", "r²SCAN single point with band energies, 4 runs (cell with vacuum): from 25 s (24 atoms, 24 k-points, bands at 33 k-points) to 61 s (48 atoms, 12 k-points, bands at 22 k-points) on 16 vCPUs (AMD EPYC), summing to 2.6 min.", "r²SCAN single point with band energies (6 atoms, 72 k-points, bands at 1 k-point): 7 s on 4 vCPUs (AMD EPYC).", "HSE06 single point (6 atoms, 72 k-points): 8 s on 16 vCPUs (AMD EPYC).", "HSE06 single point, 4 runs (cell with vacuum): from 83 s (18 atoms, 12 k-points) to 8.6 min (36 atoms, 6 k-points) on 16 vCPUs (AMD EPYC), summing to 21 min.", "Together these used 8.9 vCPU-hours.", "These runs were for 4 cuts of its faces together."]}}